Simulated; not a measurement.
{"formula": "O", "space_group": "P4_2/mnm", "property": "magnetic ground state among collinear orders", "method": {"name": "r²SCAN+rVV10", "program": "dft", "known_error": "On insulators without a U in our tests, it told rightly whether a magnet has a net moment or is an antiferromagnet in 124 of 135, missed measured ordered moments by 0.4 μB on average, and gave an order to 9 of 22 that really have none. Its competing phases and elements may have used any of our builds. Put on one zero, their energies agreed within 0.13 meV per atom in nine of ten, but about one magnetic run in fifty ended in another state."}, "notes": ["The moments are spins alone, and a site's is that within a sphere whose radius is about 0.4 of its atom's shortest bond.", "Where the moments lie on non-metals, the gap in r²SCAN+rVV10 can be far narrower than a hybrid functional's."], "caution": "Some of these results are doubtful; see the notes after them.", "values": {"magnetic_order": "antiferromagnetic", "kind_of_order_is_decided_in_this_method": true, "net_moment_μB_per_formula_unit": 0.0, "site_moments_μB": {"O": [0.55, -0.55]}, "list_of_orders": [{"order": "the ground state's order (spins opposed in half of the O–O pairs at 3.04 Å and all at 3.29 Å)", "energy_meV_per_magnetic_atom": -12.1}, {"order": "spins opposed in all of the O–O pairs at 3.04 Å and none at 3.29 Å", "energy_meV_per_magnetic_atom": -11.2}, {"order": "spins opposed in half of the O–O pairs at 3.04 Å and none at 3.29 Å", "energy_meV_per_magnetic_atom": -6.7}, {"order": "parallel spins", "energy_meV_per_magnetic_atom": 0}]}, "structure": {"cell": {"a": 4.602, "c": 2.813}, "sites": [["O", "4f", 0.0925, 0.0925, 0]], "relaxed_in": "r²SCAN+rVV10", "starting_structure": "a calculated one from the Materials Project"}, "ground_state": {"method": "r²SCAN+rVV10", "program": "dft", "energy_above_hull_meV_per_atom": 0}, "notes_on_the_results": {"notes": ["By their coarse meshes of k-points, the list's energies can be several meV off.", "The crystal's relaxation began in space group P4_12_12 with 8 atoms in the primitive cell, and ended within 0.03 Å of the higher symmetry of space group P4_2/mnm.", "Spins are parallel out to 1.20 Å, and opposed in all of the O–O pairs at 2.81 Å and in 3/5 at 3.06 Å. The spins form (001) layers 1.4 Å apart, two up and two down.", "This is the lowest state found from 15 collinear starts. The list's distances and energies, per O, are from rougher runs with fewer k-points, on one structure from earlier in the search, far from the final one. With the two compared states relaxed and with the full k-points, this state lies 22 meV per O below parallel spins.", "In its magnetic order, a distortion shifts atoms by up to 0.08 Å, which is averaged out in the structure that is given."]}}